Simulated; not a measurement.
{"material": "amorphous Mg₀.₆Ti₀.₄O₁.₄ on Si", "family": "amorphous insulators on silicon, germanium and other cubic channels", "design": {"channel": "Si", "host": "Mg", "guest": "Ti", "share": 0.4, "nitrogen": 0}, "what": "one cell of amorphous Mg₀.₆Ti₀.₄O₁.₄", "formula": "Mg30Ti20O70", "method": "Quenched from the melt with the learned potential PET-MAD, which also gave the vibrations, and relaxed with its cell in r²SCAN (our DFT code). The gap with vibrations is from one snapshot, so its difference from the gap at rest is noisy. A gap is at Γ. It passes over one filled level for every 20 anions, and up to as many empty ones that are spread over fewer than ten atoms. The optical permittivity is from r²SCAN in VASP.", "check_against_measurements": {"summary": "This method failed its check, against internal photoemission from one group on 12 channels and photoemission from seven groups on silicon. Between channels, a change in the insulator's conduction edge over the channel's valence edge was 0.68 eV off (root mean square), where 0.5 was allowed and predicting no change gives 0.70. A change of insulator was 0.69 eV off for electrons, against 0.64, and 0.87 for holes, against 0.92. Without silica, both were about twice as far off as predicting no change. Against internal photoemission, the conduction edges of insulators other than silica lay 0.5 eV too low on silicon, on average, and 0.5 eV too high on germanium. Barriers for holes were 0.7 eV too high on average, and Al₂O₃'s and HfO₂'s on silicon 0.9 to 2.3 eV too high. Nine of the alloy channels weren't compared, SiGe among them. The channel's gap, which the barrier for electrons subtracts, is unchecked, as are the density, the permittivity and the bonds.", "properties": {}}, "caveats": ["By our own rule, a cell is partly crystallised if its cations' strongest Bragg peak is over half a perfect crystal's. Glassy ones have 0.15 to 0.4 of it, and some lie between.", "The hybrid's gaps of these glasses can miss those of real films by about 2 eV either way. Silica's is 9.9 eV against a measured 8.9 (Afanas'ev and Stesmans, 2000)."], "quench_ps": 14.1, "partly_crystallised": false, "density_g_cm3": 3.401, "optical_permittivity_zz": 3.683, "gap_ev": {"r2scan": 3.8, "hse06": 5.074, "dielectric_dependent_pbe0": 5.979, "dielectric_dependent_pbe0_with_vibrations": 5.624}, "cations": {"Mg": {"anions_around": 5.267, "median_bond_angstrom": 2.069}, "Ti": {"anions_around": 5.2, "median_bond_angstrom": 1.917}}, "largest_force_left_ev_angstrom": 0.419, "structure_from_learned_potential": {"lattice_angstrom": [[11.24, 0.0, 0.0], [0.0, 11.24, 0.0], [0.0, 0.0, 11.24]], "sites_fractional": [["Mg", 0.5548, 0.9674, 0.6469], ["O", 0.6733, 0.6317, 0.0952], ["Mg", 0.0957, 0.2766, 0.2725], ["O", 0.0949, 0.0078, 0.9759], ["O", 0.5274, 0.117, 0.5588], ["O", 0.3688, 0.8858, 0.3957], ["O", 0.7397, 0.326, 0.1293], ["Mg", 0.9, 0.1651, 0.4388], ["O", 0.0212, 0.8521, 0.6619], ["Mg", 0.7569, 0.8883, 0.4153], ["O", 0.6137, 0.6482, 0.3562], ["Ti", 0.055, 0.5203, 0.3867], ["O", 0.239, 0.9891, 0.797], ["O", 0.8051, 0.793, 0.5769], ["Ti", 0.4002, 0.1344, 0.1709], ["O", 0.2081, 0.9576, 0.5394], ["O", 0.2553, 0.4707, 0.7204], ["O", 0.8627, 0.8943, 0.8088], ["O", 0.0214, 0.1056, 0.6558], ["O", 0.0517, 0.2516, 0.1031], ["O", 0.7242, 0.4276, 0.395], ["O", 0.5399, 0.6482, 0.5751], ["O", 0.5098, 0.437, 0.2631], ["O", 0.4105, 0.0851, 0.9997], ["O", 0.1492, 0.467, 0.5033], ["Mg", 0.4193, 0.2572, 0.6008], ["Ti", 0.816, 0.3763, 0.2712], ["O", 0.2333, 0.3813, 0.2845], ["Mg", 0.5267, 0.6017, 0.1964], ["Mg", 0.5611, 0.336, 0.1168], ["Ti", 0.1426, 0.1046, 0.5383], ["Ti", 0.6832, 0.6885, 0.9501], ["Ti", 0.4933, 0.1523, 0.8802], ["O", 0.583, 0.039, 0.8126], ["Ti", 0.3838, 0.3422, 0.3221], ["O", 0.8513, 0.6653, 0.9052], ["Mg", 0.5858, 0.87, 0.1352], ["Mg", 0.4579, 0.7166, 0.7256], ["O", 0.244, 0.7199, 0.6326], ["O", 0.3619, 0.6566, 0.4266], ["O", 0.0848, 0.6895, 0.4302], ["Mg", 0.1008, 0.8427, 0.0335], ["Mg", 0.1021, 0.0992, 0.8224], ["O", 0.9691, 0.3618, 0.3557], ["Ti", 0.595, 0.4005, 0.8184], ["O", 0.2008, 0.4328, 0.9789], ["O", 0.3394, 0.678, 0.8477], ["O", 0.2572, 0.0451, 0.1822], ["Mg", 0.1363, 0.3624, 0.6438], ["O", 0.1715, 0.848, 0.2745], ["Mg", 0.5633, 0.4911, 0.4383], ["O", 0.4663, 0.7661, 0.2309], ["O", 0.6333, 0.7533, 0.771], ["O", 0.8175, 0.1936, 0.294], ["Mg", 0.9695, 0.7, 0.559], ["Mg", 0.9691, 0.101, 0.0417], ["Mg", 0.483, 0.029, 0.4085], ["Ti", 0.7274, 0.1235, 0.1812], ["Mg", 0.9155, 0.5859, 0.0622], ["Mg", 0.8736, 0.5051, 0.7946], ["O", 0.5877, 0.8854, 0.475], ["O", 0.4455, 0.4426, 0.8758], ["Mg", 0.8405, 0.43, 0.5394], ["Mg", 0.2367, 0.4934, 0.1451], ["Mg", 0.1812, 0.6317, 0.7729], ["O", 0.9079, 0.5673, 0.4556], ["O", 0.4706, 0.9827, 0.2158], ["O", 0.7652, 0.5468, 0.6547], ["O", 0.7919, 0.0881, 0.7167], ["O", 0.3862, 0.291, 0.1351], ["O", 0.7705, 0.3305, 0.8009], ["O", 0.9431, 0.4402, 0.9558], ["O", 0.8565, 0.5192, 0.2103], ["O", 0.8504, 0.7808, 0.3037], ["O", 0.3899, 0.2346, 0.7875], ["O", 0.9698, 0.3758, 0.6856], ["O", 0.078, 0.133, 0.3867], ["O", 0.2355, 0.2231, 0.5793], ["Ti", 0.3365, 0.8823, 0.2324], ["Mg", 0.1054, 0.007, 0.2644], ["O", 0.9685, 0.7561, 0.106], ["Ti", 0.0632, 0.3315, 0.9614], ["Ti", 0.8493, 0.865, 0.1595], ["Ti", 0.2997, 0.3802, 0.8489], ["O", 0.8638, 0.0025, 0.4929], ["O", 0.5939, 0.2733, 0.939], ["Ti", 0.3792, 0.7128, 0.9973], ["Ti", 0.6911, 0.6857, 0.6377], ["O", 0.789, 0.107, 0.0254], ["O", 0.9991, 0.6247, 0.7202], ["O", 0.715, 0.9635, 0.2383], ["O", 0.5267, 0.7749, 0.986], ["O", 0.0969, 0.5664, 0.2277], ["O", 0.5717, 0.3447, 0.6681], ["O", 0.4117, 0.3994, 0.48], ["O", 0.1017, 0.7507, 0.8877], ["O", 0.3754, 0.5874, 0.0966], ["Mg", 0.2279, 0.7816, 0.4482], ["Mg", 0.7853, 0.6172, 0.3348], ["O", 0.415, 0.8764, 0.6744], ["O", 0.6595, 0.5372, 0.8748], ["Ti", 0.2573, 0.8816, 0.6797], ["O", 0.1631, 0.2705, 0.8322], ["Mg", 0.7903, 0.2813, 0.969], ["O", 0.2831, 0.8371, 0.0579], ["Mg", 0.0402, 0.7307, 0.2677], ["Mg", 0.7423, 0.991, 0.8879], ["Ti", 0.8934, 0.9571, 0.6477], ["Mg", 0.667, 0.2001, 0.6191], ["O", 0.3966, 0.1785, 0.3417], ["O", 0.5767, 0.1688, 0.1773], ["O", 0.7397, 0.8576, 0.0293], ["O", 0.82, 0.2566, 0.5635], ["O", 0.9556, 0.2043, 0.8857], ["Mg", 0.3035, 0.5394, 0.5432], ["Ti", 0.8851, 0.2401, 0.7253], ["O", 0.955, 0.9866, 0.1775], ["Ti", 0.4926, 0.75, 0.4124], ["Mg", 0.267, 0.9959, 0.9745], ["Ti", 0.964, 0.7589, 0.811]]}, "structure_after_r2scan": {"lattice_angstrom": [[11.462, 0.292, 0.245], [0.292, 11.024, 0.18], [0.245, 0.18, 10.858]], "sites_fractional": [["Mg", 0.5775, 0.9549, 0.6662], ["O", 0.6197, 0.5511, 0.0754], ["Mg", 0.095, 0.2766, 0.2873], ["O", 0.0889, 0.0357, 0.0226], ["O", 0.5313, 0.1104, 0.5638], ["O", 0.3779, 0.856, 0.4003], ["O", 0.7727, 0.2923, 0.1264], ["Mg", 0.8905, 0.1438, 0.3999], ["O", 0.9673, 0.826, 0.6462], ["Mg", 0.7519, 0.8859, 0.4171], ["O", 0.6123, 0.7109, 0.318], ["Ti", 0.0897, 0.5359, 0.3755], ["O", 0.2069, 0.9532, 0.8296], ["O", 0.7887, 0.7287, 0.5031], ["Ti", 0.4068, 0.1477, 0.1732], ["O", 0.2171, 0.9474, 0.5735], ["O", 0.2509, 0.4677, 0.7186], ["O", 0.9255, 0.9071, 0.857], ["O", 0.0102, 0.0933, 0.6639], ["O", 0.0647, 0.2607, 0.1143], ["O", 0.7235, 0.4611, 0.3926], ["O", 0.56, 0.6495, 0.5938], ["O", 0.5113, 0.4274, 0.2813], ["O", 0.3994, 0.1127, 0.9966], ["O", 0.1551, 0.4708, 0.5097], ["Mg", 0.3988, 0.2261, 0.589], ["Ti", 0.8102, 0.3951, 0.2563], ["O", 0.2142, 0.3993, 0.2961], ["Mg", 0.4919, 0.6036, 0.2273], ["Mg", 0.554, 0.3679, 0.1053], ["Ti", 0.1362, 0.0878, 0.5436], ["Ti", 0.6707, 0.664, 0.971], ["Ti", 0.5058, 0.1584, 0.8802], ["O", 0.586, 0.0267, 0.8367], ["Ti", 0.3747, 0.3502, 0.3313], ["O", 0.8364, 0.6513, 0.9085], ["Mg", 0.5911, 0.858, 0.1849], ["Mg", 0.4747, 0.6622, 0.7761], ["O", 0.253, 0.7102, 0.6253], ["O", 0.4169, 0.614, 0.4171], ["O", 0.0985, 0.6946, 0.4226], ["Mg", 0.1, 0.8643, 0.9739], ["Mg", 0.0788, 0.0896, 0.8364], ["O", 0.933, 0.3215, 0.3375], ["Ti", 0.6147, 0.4196, 0.7801], ["O", 0.2221, 0.4178, 0.9712], ["O", 0.3107, 0.7112, 0.8523], ["O", 0.2659, 0.0622, 0.1833], ["Mg", 0.1422, 0.3529, 0.6494], ["O", 0.1739, 0.8742, 0.2914], ["Mg", 0.5552, 0.4732, 0.4656], ["O", 0.4435, 0.7763, 0.1674], ["O", 0.7304, 0.8409, 0.7232], ["O", 0.721, 0.1932, 0.3529], ["Mg", 0.9617, 0.6738, 0.5517], ["Mg", 0.9478, 0.1335, 0.0665], ["Mg", 0.4813, 0.0196, 0.4186], ["Ti", 0.7129, 0.1301, 0.2011], ["Mg", 0.9675, 0.5999, 0.0588], ["Mg", 0.8983, 0.4916, 0.7903], ["O", 0.5881, 0.8862, 0.4914], ["O", 0.4526, 0.4683, 0.8238], ["Mg", 0.8564, 0.4199, 0.5204], ["Mg", 0.2308, 0.4847, 0.1321], ["Mg", 0.1724, 0.6214, 0.7802], ["O", 0.9381, 0.5462, 0.4249], ["O", 0.4688, 0.9894, 0.2348], ["O", 0.8034, 0.5478, 0.6465], ["O", 0.7961, 0.092, 0.7622], ["O", 0.3802, 0.3134, 0.1479], ["O", 0.7749, 0.352, 0.8046], ["O", 0.9866, 0.4598, 0.9446], ["O", 0.8481, 0.5365, 0.1871], ["O", 0.8625, 0.7955, 0.2911], ["O", 0.4077, 0.2361, 0.7714], ["O", 0.976, 0.3609, 0.6728], ["O", 0.0785, 0.1205, 0.3885], ["O", 0.2261, 0.206, 0.5763], ["Ti", 0.3297, 0.895, 0.2283], ["Mg", 0.0975, 0.0249, 0.222], ["O", 0.9821, 0.8224, 0.1017], ["Ti", 0.0755, 0.3252, 0.9578], ["Ti", 0.8458, 0.8961, 0.1557], ["Ti", 0.3162, 0.3765, 0.8378], ["O", 0.836, 0.0015, 0.5101], ["O", 0.5924, 0.2921, 0.9228], ["Ti", 0.3741, 0.7233, 0.0151], ["Ti", 0.7124, 0.6858, 0.6437], ["O", 0.7854, 0.0664, 0.0387], ["O", 0.0111, 0.613, 0.7174], ["O", 0.701, 0.9665, 0.2558], ["O", 0.5223, 0.7397, 0.9363], ["O", 0.0914, 0.5888, 0.1955], ["O", 0.6044, 0.3703, 0.6263], ["O", 0.3993, 0.3842, 0.4967], ["O", 0.0726, 0.7055, 0.9125], ["O", 0.3626, 0.5828, 0.0993], ["Mg", 0.2172, 0.806, 0.4645], ["Mg", 0.789, 0.6342, 0.3415], ["O", 0.4379, 0.8564, 0.7023], ["O", 0.6424, 0.5853, 0.8121], ["Ti", 0.2873, 0.8472, 0.7194], ["O", 0.172, 0.256, 0.8265], ["Mg", 0.7647, 0.2383, 0.9517], ["O", 0.2677, 0.853, 0.0602], ["Mg", 0.0489, 0.7587, 0.2569], ["Mg", 0.7458, 0.9555, 0.8965], ["Ti", 0.8798, 0.9674, 0.6647], ["Mg", 0.6635, 0.2133, 0.5302], ["O", 0.3949, 0.1848, 0.3535], ["O", 0.5725, 0.1789, 0.1449], ["O", 0.7183, 0.8196, 0.0527], ["O", 0.8254, 0.2454, 0.5618], ["O", 0.951, 0.2149, 0.8988], ["Mg", 0.3038, 0.5422, 0.547], ["Ti", 0.88, 0.2365, 0.7166], ["O", 0.917, 0.0451, 0.2272], ["Ti", 0.5089, 0.7475, 0.4481], ["Mg", 0.2583, 0.0256, 0.9926], ["Ti", 0.9481, 0.7436, 0.8165]]}, "run_times": ["r²SCAN and HSE06 on the channel's crystal in our DFT code (8 atoms): 26 s on 16 vCPUs (Intel Xeon).", "melt, quench and vibrations of the glass with PET-MAD, 6 runs (120 atoms): 4,976 to 8,808 s each on 4 vCPUs (AMD EPYC).", "r²SCAN relaxation of the glass in our DFT code, 6 runs (120 atoms): 245 to 860 s each on 16 vCPUs (AMD EPYC, Intel Xeon).", "levels of the glass in our DFT code, once with HSE06 and twice with dielectric-dependent PBE0, 6 runs (120 atoms): 356 to 1,437 s each on 16 vCPUs (AMD EPYC, Intel Xeon).", "melt and quench of the insulator on the channel with PET-MAD, 10 runs (236 atoms): 998 to 1,651 s each on 16 vCPUs (AMD EPYC, Intel Xeon).", "r²SCAN relaxation of the stack in our DFT code, 10 runs (236 atoms): 162 to 454 s each on 16 vCPUs (Intel Xeon)."]}